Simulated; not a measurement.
{"material": "amorphous Sc₀.₈Ta₀.₂O₁.₇ on GaN", "family": "amorphous insulators on GaN and silicon carbide", "design": {"channel": "GaN", "host": "Sc", "guest": "Ta", "share": 0.2, "nitrogen": 0}, "what": "one periodic stack of amorphous Sc₀.₈Ta₀.₂O₁.₇ and GaN(0001), with two interfaces", "formula": "Ga120Sc32Ta8H18N120O77", "method": "Quenched from the melt with the learned potential PET-MAD, and partly relaxed in r²SCAN with the channel's inner planes held. The barriers use this stack's line-up, HSE06 edges for the channel, and dielectric-dependent PBE0 edges for the vibrating glass. The channel is two mirrored halves, whose backs are capped with hydrogen and face each other across a gap.", "check_against_measurements": {"summary": "Barriers for holes were compared with 18 photoemission values from three groups, mostly of simple oxides on GaN. A change of insulator within one group's values was 0.63 eV off, against 1.03 eV for predicting no change, but among the metal oxides alone it was hardly better than predicting no change. Barriers for electrons failed the same check (1.6 eV off, no better than no change), and oxynitrides, the interface's own dipole and the other properties are unchecked.", "properties": {"barrier for holes": {"bar": "missed, with an error in a change of 0.63 eV, where 0.5 was allowed and predicting no change gives 1.03", "least_change_taken_as_resolved": "0.65 eV"}}, "failed": {"barrier for electrons": "an error in a change of 1.63 eV, against a bar of 0.50 and 1.60 for predicting no change"}}, "known_limit": "Against 12 measured cases on GaN and SiC, ten of this method's conduction edges were within about 0.8 eV, as often high as low. MgO's was about 3 eV too low, and that of an oxide of Al and Ti 1.5 eV too high. So a change in the barrier for electrons between insulators was no better than predicting none.", "caveats": ["By our own rule, a cell is partly crystallised if its cations' strongest Bragg peak is over half a perfect crystal's. Glassy ones have 0.15 to 0.4 of it, and some lie between.", "The hybrid's gaps of these glasses can miss those of real films by about 2 eV either way. Silica's is 9.9 eV against a measured 8.9 (Afanas'ev and Stesmans, 2000), and MgO's barriers on GaN are 2.3 eV for holes and 0.1 for electrons, against a measured 1.2 and 2.8 (Supardan and colleagues, 2019)."], "quench_ps": 14.1, "partly_crystallised": false, "strongest_bragg_peak_of_the_cations": 0.229, "barriers_ev": {"electrons": 1.799, "holes": 0.822}, "r2scan_gap_at_one_k_point_ev": 2.114, "largest_force_left_ev_angstrom": 0.061, "structure_from_learned_potential": {"lattice_angstrom": [[9.567, 5.524, 0.0], [-9.567, 5.524, 0.0], [0.0, 0.0, 44.937]], "sites_fractional": [["Ga", 0.9988, 0.4994, 0.6235], ["Ga", 0.1657, 0.8368, 0.6245], ["Ga", 0.9986, 0.9966, 0.6275], ["Ga", 0.1645, 0.3308, 0.6237], ["Ga", 0.3334, 0.6669, 0.6227], ["Ga", 0.3338, 0.1652, 0.6255], ["Ga", 0.5001, 0.4989, 0.6227], ["Ga", 0.6672, 0.8322, 0.6257], ["Ga", 0.4995, 0.9997, 0.6248], ["Ga", 0.6683, 0.332, 0.6222], ["Ga", 0.8323, 0.6643, 0.6226], ["Ga", 0.8322, 0.1654, 0.6254], ["N", 0.1655, 0.6668, 0.6101], ["N", 0.3345, 0.9997, 0.6101], ["N", 0.1633, 0.1635, 0.611], ["N", 0.3308, 0.4977, 0.61], ["N", 0.5017, 0.8334, 0.6104], ["N", 0.4998, 0.3312, 0.6096], ["N", 0.6653, 0.6674, 0.6093], ["N", 0.834, 0.0002, 0.6118], ["N", 0.6676, 0.1641, 0.6098], ["N", 0.835, 0.4992, 0.609], ["N", 0.9983, 0.8341, 0.6101], ["N", 0.998, 0.3315, 0.6104], ["Ga", 0.1664, 0.667, 0.5666], ["Ga", 0.3337, 0.0001, 0.5669], ["Ga", 0.1659, 0.1654, 0.5673], ["Ga", 0.3329, 0.4995, 0.5663], ["Ga", 0.501, 0.8339, 0.5668], ["Ga", 0.4994, 0.3325, 0.5664], ["Ga", 0.6664, 0.6674, 0.5663], ["Ga", 0.834, 0.0001, 0.5676], ["Ga", 0.667, 0.1658, 0.5665], ["Ga", 0.8338, 0.5, 0.5659], ["Ga", 0.0001, 0.8343, 0.5668], ["Ga", 0.9996, 0.3328, 0.5667], ["N", 0.0, 0.5, 0.5523], ["N", 0.1667, 0.8333, 0.5523], ["N", 0.0, 0.0, 0.5523], ["N", 0.1667, 0.3333, 0.5523], ["N", 0.3333, 0.6667, 0.5523], ["N", 0.3333, 0.1667, 0.5523], ["N", 0.5, 0.5, 0.5523], ["N", 0.6667, 0.8333, 0.5523], ["N", 0.5, 0.0, 0.5523], ["N", 0.6667, 0.3333, 0.5523], ["N", 0.8333, 0.6667, 0.5523], ["N", 0.8333, 0.1667, 0.5523], ["Ga", 0.0, 0.5, 0.5088], ["Ga", 0.1667, 0.8333, 0.5088], ["Ga", 0.0, 0.0, 0.5088], ["Ga", 0.1667, 0.3333, 0.5088], ["Ga", 0.3333, 0.6667, 0.5088], ["Ga", 0.3333, 0.1667, 0.5088], ["Ga", 0.5, 0.5, 0.5088], ["Ga", 0.6667, 0.8333, 0.5088], ["Ga", 0.5, 0.0, 0.5088], ["Ga", 0.6667, 0.3333, 0.5088], ["Ga", 0.8333, 0.6667, 0.5088], ["Ga", 0.8333, 0.1667, 0.5088], ["N", 0.1667, 0.6667, 0.4945], ["N", 0.3333, 1.0, 0.4945], ["N", 0.1667, 0.1667, 0.4945], ["N", 0.3333, 0.5, 0.4945], ["N", 0.5, 0.8333, 0.4945], ["N", 0.5, 0.3333, 0.4945], ["N", 0.6667, 0.6667, 0.4945], ["N", 0.8333, 1.0, 0.4945], ["N", 0.6667, 0.1667, 0.4945], ["N", 0.8333, 0.5, 0.4945], ["N", 0.0, 0.8333, 0.4945], ["N", 1.0, 0.3333, 0.4945], ["Ga", 0.1667, 0.6667, 0.451], ["Ga", 0.3333, 1.0, 0.451], ["Ga", 0.1667, 0.1667, 0.451], ["Ga", 0.3333, 0.5, 0.451], ["Ga", 0.5, 0.8333, 0.451], ["Ga", 0.5, 0.3333, 0.451], ["Ga", 0.6667, 0.6667, 0.451], ["Ga", 0.8333, 1.0, 0.451], ["Ga", 0.6667, 0.1667, 0.451], ["Ga", 0.8333, 0.5, 0.451], ["Ga", 0.0, 0.8333, 0.451], ["Ga", 1.0, 0.3333, 0.451], ["N", 0.0, 0.5, 0.4367], ["N", 0.1667, 0.8333, 0.4367], ["N", 0.0, 0.0, 0.4367], ["N", 0.1667, 0.3333, 0.4367], ["N", 0.3333, 0.6667, 0.4367], ["N", 0.3333, 0.1667, 0.4367], ["N", 0.5, 0.5, 0.4367], ["N", 0.6667, 0.8333, 0.4367], ["N", 0.5, 0.0, 0.4367], ["N", 0.6667, 0.3333, 0.4367], ["N", 0.8333, 0.6667, 0.4367], ["N", 0.8333, 0.1667, 0.4367], ["Ga", 0.0, 0.5, 0.3932], ["Ga", 0.1667, 0.8333, 0.3932], ["Ga", 0.0, 0.0, 0.3932], ["Ga", 0.1667, 0.3333, 0.3932], ["Ga", 0.3333, 0.6667, 0.3932], ["Ga", 0.3333, 0.1667, 0.3932], ["Ga", 0.5, 0.5, 0.3932], ["Ga", 0.6667, 0.8333, 0.3932], ["Ga", 0.5, 0.0, 0.3932], ["Ga", 0.6667, 0.3333, 0.3932], ["Ga", 0.8333, 0.6667, 0.3932], ["Ga", 0.8333, 0.1667, 0.3932], ["N", 0.1667, 0.6667, 0.3789], ["N", 0.3333, 1.0, 0.3789], ["N", 0.1667, 0.1667, 0.3789], ["N", 0.3333, 0.5, 0.3789], ["N", 0.5, 0.8333, 0.3789], ["N", 0.5, 0.3333, 0.3789], ["N", 0.6667, 0.6667, 0.3789], ["N", 0.8333, 1.0, 0.3789], ["N", 0.6667, 0.1667, 0.3789], ["N", 0.8333, 0.5, 0.3789], ["N", 0.0, 0.8333, 0.3789], ["N", 1.0, 0.3333, 0.3789], ["H", 0.3333, 1.0, 0.3562], ["H", 0.1667, 0.1667, 0.3562], ["H", 0.3333, 0.5, 0.3562], ["H", 0.5, 0.8333, 0.3562], ["H", 0.6667, 0.6667, 0.3562], ["H", 0.6667, 0.1667, 0.3562], ["H", 0.8333, 0.5, 0.3562], ["H", 0.0, 0.8333, 0.3562], ["H", 1.0, 0.3333, 0.3562], ["Ga", 0.0055, 0.5, 0.0005], ["Ga", 0.1671, 0.8298, 0.0012], ["Ga", 0.0026, 0.9998, 0.0017], ["Ga", 0.1719, 0.3343, 0.9993], ["Ga", 0.3362, 0.6643, 0.9998], ["Ga", 0.3376, 0.1696, 0.0008], ["Ga", 0.5031, 0.4999, 0.9994], ["Ga", 0.6722, 0.8341, 0.0004], ["Ga", 0.5104, 0.0002, 0.0021], ["Ga", 0.6713, 0.3344, 0.0003], ["Ga", 0.8384, 0.6688, 0.0005], ["Ga", 0.8358, 0.1653, 0.0], ["N", 0.1712, 0.6657, 0.0147], ["N", 0.3385, 0.9999, 0.0134], ["N", 0.1694, 0.167, 0.0142], ["N", 0.3377, 0.4993, 0.0146], ["N", 0.5033, 0.8302, 0.0145], ["N", 0.5045, 0.335, 0.0144], ["N", 0.6699, 0.6662, 0.014], ["N", 0.8354, 0.0005, 0.015], ["N", 0.6718, 0.1694, 0.0152], ["N", 0.8394, 0.5026, 0.0143], ["N", 0.0035, 0.8333, 0.0152], ["N", 0.0034, 0.3317, 0.0137], ["Ga", 0.1675, 0.6663, 0.0579], ["Ga", 0.334, 0.0001, 0.0576], ["Ga", 0.1671, 0.1672, 0.0578], ["Ga", 0.334, 0.4998, 0.0577], ["Ga", 0.5003, 0.8322, 0.0579], ["Ga", 0.5009, 0.3341, 0.0578], ["Ga", 0.6668, 0.6663, 0.0576], ["Ga", 0.8333, 0.0002, 0.0581], ["Ga", 0.6677, 0.1676, 0.0582], ["Ga", 0.8345, 0.5006, 0.0577], ["Ga", 0.0002, 0.8331, 0.0583], ["Ga", 0.0006, 0.3328, 0.0574], ["N", 0.0, 0.5, 0.072], ["N", 0.1667, 0.8333, 0.072], ["N", 0.0, 0.0, 0.072], ["N", 0.1667, 0.3333, 0.072], ["N", 0.3333, 0.6667, 0.072], ["N", 0.3333, 0.1667, 0.072], ["N", 0.5, 0.5, 0.072], ["N", 0.6667, 0.8333, 0.072], ["N", 0.5, 0.0, 0.072], ["N", 0.6667, 0.3333, 0.072], ["N", 0.8333, 0.6667, 0.072], ["N", 0.8333, 0.1667, 0.072], ["Ga", 0.0, 0.5, 0.1156], ["Ga", 0.1667, 0.8333, 0.1156], ["Ga", 0.0, 0.0, 0.1156], ["Ga", 0.1667, 0.3333, 0.1156], ["Ga", 0.3333, 0.6667, 0.1156], ["Ga", 0.3333, 0.1667, 0.1156], ["Ga", 0.5, 0.5, 0.1156], ["Ga", 0.6667, 0.8333, 0.1156], ["Ga", 0.5, 0.0, 0.1156], ["Ga", 0.6667, 0.3333, 0.1156], ["Ga", 0.8333, 0.6667, 0.1156], ["Ga", 0.8333, 0.1667, 0.1156], ["N", 0.1667, 0.6667, 0.1298], ["N", 0.3333, 1.0, 0.1298], ["N", 0.1667, 0.1667, 0.1298], ["N", 0.3333, 0.5, 0.1298], ["N", 0.5, 0.8333, 0.1298], ["N", 0.5, 0.3333, 0.1298], ["N", 0.6667, 0.6667, 0.1298], ["N", 0.8333, 1.0, 0.1298], ["N", 0.6667, 0.1667, 0.1298], ["N", 0.8333, 0.5, 0.1298], ["N", 0.0, 0.8333, 0.1298], ["N", 1.0, 0.3333, 0.1298], ["Ga", 0.1667, 0.6667, 0.1734], ["Ga", 0.3333, 1.0, 0.1734], ["Ga", 0.1667, 0.1667, 0.1734], ["Ga", 0.3333, 0.5, 0.1734], ["Ga", 0.5, 0.8333, 0.1734], ["Ga", 0.5, 0.3333, 0.1734], ["Ga", 0.6667, 0.6667, 0.1734], ["Ga", 0.8333, 1.0, 0.1734], ["Ga", 0.6667, 0.1667, 0.1734], ["Ga", 0.8333, 0.5, 0.1734], ["Ga", 0.0, 0.8333, 0.1734], ["Ga", 1.0, 0.3333, 0.1734], ["N", 0.0, 0.5, 0.1876], ["N", 0.1667, 0.8333, 0.1876], ["N", 0.0, 0.0, 0.1876], ["N", 0.1667, 0.3333, 0.1876], ["N", 0.3333, 0.6667, 0.1876], ["N", 0.3333, 0.1667, 0.1876], ["N", 0.5, 0.5, 0.1876], ["N", 0.6667, 0.8333, 0.1876], ["N", 0.5, 0.0, 0.1876], ["N", 0.6667, 0.3333, 0.1876], ["N", 0.8333, 0.6667, 0.1876], ["N", 0.8333, 0.1667, 0.1876], ["Ga", 0.0, 0.5, 0.2312], ["Ga", 0.1667, 0.8333, 0.2312], ["Ga", 0.0, 0.0, 0.2312], ["Ga", 0.1667, 0.3333, 0.2312], ["Ga", 0.3333, 0.6667, 0.2312], ["Ga", 0.3333, 0.1667, 0.2312], ["Ga", 0.5, 0.5, 0.2312], ["Ga", 0.6667, 0.8333, 0.2312], ["Ga", 0.5, 0.0, 0.2312], ["Ga", 0.6667, 0.3333, 0.2312], ["Ga", 0.8333, 0.6667, 0.2312], ["Ga", 0.8333, 0.1667, 0.2312], ["N", 0.1667, 0.6667, 0.2454], ["N", 0.3333, 1.0, 0.2454], ["N", 0.1667, 0.1667, 0.2454], ["N", 0.3333, 0.5, 0.2454], ["N", 0.5, 0.8333, 0.2454], ["N", 0.5, 0.3333, 0.2454], ["N", 0.6667, 0.6667, 0.2454], ["N", 0.8333, 1.0, 0.2454], ["N", 0.6667, 0.1667, 0.2454], ["N", 0.8333, 0.5, 0.2454], ["N", 0.0, 0.8333, 0.2454], ["N", 1.0, 0.3333, 0.2454], ["H", 0.3333, 1.0, 0.2681], ["H", 0.1667, 0.1667, 0.2681], ["H", 0.3333, 0.5, 0.2681], ["H", 0.5, 0.8333, 0.2681], ["H", 0.6667, 0.6667, 0.2681], ["H", 0.6667, 0.1667, 0.2681], ["H", 0.8333, 0.5, 0.2681], ["H", 0.0, 0.8333, 0.2681], ["H", 1.0, 0.3333, 0.2681], ["O", 0.1554, 0.825, 0.6648], ["Sc", 0.6468, 0.4749, 0.685], ["O", 0.17, 0.8278, 0.96], ["O", 0.6176, 0.0098, 0.7194], ["O", 0.8733, 0.1124, 0.7647], ["O", 0.1319, 0.3361, 0.8546], ["O", 0.9085, 0.2991, 0.8102], ["O", 0.8431, 0.1915, 0.6684], ["O", 0.3349, 0.7808, 0.7198], ["O", 0.4801, 0.6588, 0.7123], ["O", 0.5749, 0.8121, 0.7714], ["O", 0.2067, 0.2001, 0.9001], ["O", 0.4521, 0.4227, 0.8402], ["Sc", 0.004, 0.1936, 0.8834], ["O", 0.1683, 0.6421, 0.9117], ["Sc", 0.346, 0.9945, 0.9464], ["O", 0.0248, 0.9818, 0.7779], ["O", 0.4962, 0.4938, 0.6637], ["Sc", 0.1255, 0.4241, 0.8151], ["O", 0.5725, 0.2913, 0.7169], ["O", 0.3358, 0.6417, 0.959], ["Ta", 0.1827, 0.5007, 0.9304], ["O", 0.534, 0.8473, 0.9123], ["O", 0.3431, 0.1684, 0.9595], ["Sc", 0.6078, 0.6581, 0.7428], ["Sc", 0.6077, 0.5543, 0.8662], ["Sc", 0.5065, 0.8318, 0.6896], ["O", 0.6024, 0.7232, 0.8532], ["O", 0.8081, 0.6447, 0.6627], ["O", 0.5297, 0.3721, 0.901], ["O", 0.2538, 0.9727, 0.8011], ["Sc", 0.505, 0.7593, 0.8164], ["Sc", 0.0827, 0.1693, 0.7605], ["O", 0.3875, 0.0495, 0.7462], ["Sc", 0.4016, 0.4226, 0.7959], ["O", 0.0172, 0.3408, 0.9138], ["O", 0.4272, 0.2493, 0.7841], ["Ta", 0.2137, 0.7814, 0.8229], ["O", 0.8527, 0.2971, 0.7202], ["Sc", 0.1749, 0.6888, 0.6841], ["O", 0.7117, 0.9454, 0.8178], ["Sc", 0.4549, 0.1255, 0.8118], ["O", 0.7223, 0.6786, 0.7811], ["Sc", 0.7983, 0.9009, 0.7818], ["O", 0.797, 0.8782, 0.7304], ["O", 0.0319, 0.2056, 0.7155], ["Ta", 0.8588, 0.8464, 0.9331], ["Sc", 0.8411, 0.3362, 0.9337], ["O", 0.0025, 0.8426, 0.9106], ["Sc", 0.8204, 0.7999, 0.6883], ["O", 0.5207, 0.9931, 0.9605], ["Sc", 0.7904, 0.9078, 0.8542], ["O", 0.0298, 0.7426, 0.7989], ["O", 0.8096, 0.1528, 0.9592], ["Sc", 0.8203, 0.0622, 0.7223], ["O", 0.1959, 0.3498, 0.9586], ["O", 0.6021, 0.1887, 0.8451], ["O", 0.825, 0.1059, 0.8627], ["O", 0.7573, 0.5593, 0.8411], ["Sc", 0.497, 0.9469, 0.7571], ["O", 0.0213, 0.5011, 0.959], ["O", 0.1401, 0.8492, 0.8527], ["O", 0.1534, 0.3294, 0.6666], ["Sc", 0.5128, 0.1891, 0.8823], ["Sc", 0.3365, 0.3207, 0.9329], ["O", 0.0752, 0.4749, 0.7697], ["Sc", 0.1839, 0.9301, 0.7581], ["O", 0.0786, 0.7123, 0.7343], ["O", 0.6951, 0.3535, 0.9601], ["O", 0.3352, 0.3306, 0.7116], ["O", 0.3509, 0.5681, 0.8053], ["Sc", 0.5088, 0.673, 0.9321], ["O", 0.5114, 0.4979, 0.9576], ["Ta", 0.9995, 0.3415, 0.6912], ["O", 0.0153, 0.4943, 0.6659], ["Sc", 0.0243, 0.6728, 0.9304], ["O", 0.8265, 0.9813, 0.9118], ["O", 0.9886, 0.985, 0.6697], ["O", 0.8429, 0.6805, 0.9585], ["O", 0.5218, 0.0049, 0.6658], ["Ta", 0.6674, 0.0087, 0.9307], ["Sc", 0.7378, 0.1394, 0.8264], ["Ta", 0.8313, 0.6241, 0.8035], ["O", 0.4833, 0.4526, 0.7548], ["O", 0.2862, 0.7771, 0.7777], ["Sc", 0.069, 0.9501, 0.8207], ["O", 0.6753, 0.8367, 0.6676], ["Sc", 0.6798, 0.4964, 0.9334], ["O", 0.8021, 0.4653, 0.7831], ["Ta", 0.1882, 0.6429, 0.7471], ["O", 0.8661, 0.8305, 0.823], ["O", 0.1924, 0.2871, 0.7949], ["Ta", 0.4159, 0.2535, 0.7401], ["Sc", 0.1715, 0.1523, 0.689], ["O", 0.6775, 0.8356, 0.9586], ["O", 0.1599, 0.5061, 0.7128], ["O", 0.6818, 0.3337, 0.663], ["Sc", 0.6425, 0.178, 0.6903], ["O", 0.4054, 0.8609, 0.8314], ["O", 0.3524, 0.0264, 0.9047], ["Sc", 0.1751, 0.9968, 0.8839], ["O", 0.6703, 0.1594, 0.9105], ["O", 0.3361, 0.6715, 0.6646], ["Sc", 0.3488, 0.497, 0.6894], ["O", 0.3392, 0.5014, 0.9115], ["O", 0.3386, 0.1353, 0.8535], ["Sc", 0.8627, 0.3314, 0.7699], ["O", 0.9733, 0.9716, 0.9617], ["O", 0.7225, 0.621, 0.715], ["O", 0.6019, 0.1007, 0.7881], ["O", 0.1347, 0.5974, 0.832], ["O", 0.6877, 0.6752, 0.9117], ["O", 0.0443, 0.0453, 0.8577], ["Sc", 0.2746, 0.2779, 0.8574], ["O", 0.8495, 0.505, 0.9145], ["O", 0.2028, 0.104, 0.7354], ["O", 0.3147, 0.1561, 0.6652]]}, "structure_after_r2scan": {"lattice_angstrom": [[9.567, 5.524, 0.0], [-9.567, 5.524, 0.0], [0.0, 0.0, 44.937]], "sites_fractional": [["Ga", 0.9998, 0.503, 0.6232], ["Ga", 0.1662, 0.8393, 0.6237], ["Ga", 0.9992, 0.9999, 0.6272], ["Ga", 0.1648, 0.3343, 0.6238], ["Ga", 0.3337, 0.6707, 0.623], ["Ga", 0.3338, 0.1685, 0.6253], ["Ga", 0.5003, 0.502, 0.6229], ["Ga", 0.6676, 0.8355, 0.6256], ["Ga", 0.5003, 0.0037, 0.6247], ["Ga", 0.6682, 0.3356, 0.6223], ["Ga", 0.8325, 0.6677, 0.6228], ["Ga", 0.8326, 0.1693, 0.6259], ["N", 0.1663, 0.6695, 0.6097], ["N", 0.3352, 0.0033, 0.6099], ["N", 0.1636, 0.167, 0.6108], ["N", 0.3312, 0.5013, 0.6101], ["N", 0.5021, 0.8367, 0.6104], ["N", 0.5001, 0.3347, 0.6095], ["N", 0.6656, 0.6703, 0.6094], ["N", 0.8344, 0.0038, 0.6118], ["N", 0.6686, 0.1681, 0.6099], ["N", 0.8354, 0.5025, 0.6091], ["N", 0.9984, 0.8369, 0.6099], ["N", 0.9983, 0.3344, 0.6104], ["Ga", 0.1666, 0.6672, 0.5665], ["Ga", 0.334, 0.0008, 0.5668], ["Ga", 0.1658, 0.1659, 0.5673], ["Ga", 0.3329, 0.4999, 0.5665], ["Ga", 0.5011, 0.8343, 0.5669], ["Ga", 0.4994, 0.3329, 0.5665], ["Ga", 0.6665, 0.6677, 0.5665], ["Ga", 0.834, 0.0007, 0.5677], ["Ga", 0.6672, 0.1664, 0.5667], ["Ga", 0.8338, 0.5006, 0.5661], ["Ga", 0.9999, 0.8345, 0.5668], ["Ga", 0.9994, 0.333, 0.5668], ["N", 0.0, 0.5, 0.5523], ["N", 0.1667, 0.8333, 0.5523], ["N", 0.0, 0.0, 0.5523], ["N", 0.1667, 0.3333, 0.5523], ["N", 0.3333, 0.6667, 0.5523], ["N", 0.3333, 0.1667, 0.5523], ["N", 0.5, 0.5, 0.5523], ["N", 0.6667, 0.8333, 0.5523], ["N", 0.5, 0.0, 0.5523], ["N", 0.6667, 0.3333, 0.5523], ["N", 0.8333, 0.6667, 0.5523], ["N", 0.8333, 0.1667, 0.5523], ["Ga", 0.0, 0.5, 0.5088], ["Ga", 0.1667, 0.8333, 0.5088], ["Ga", 0.0, 0.0, 0.5088], ["Ga", 0.1667, 0.3333, 0.5088], ["Ga", 0.3333, 0.6667, 0.5088], ["Ga", 0.3333, 0.1667, 0.5088], ["Ga", 0.5, 0.5, 0.5088], ["Ga", 0.6667, 0.8333, 0.5088], ["Ga", 0.5, 0.0, 0.5088], ["Ga", 0.6667, 0.3333, 0.5088], ["Ga", 0.8333, 0.6667, 0.5088], ["Ga", 0.8333, 0.1667, 0.5088], ["N", 0.1667, 0.6667, 0.4945], ["N", 0.3333, 1.0, 0.4945], ["N", 0.1667, 0.1667, 0.4945], ["N", 0.3333, 0.5, 0.4945], ["N", 0.5, 0.8333, 0.4945], ["N", 0.5, 0.3333, 0.4945], ["N", 0.6667, 0.6667, 0.4945], ["N", 0.8333, 1.0, 0.4945], ["N", 0.6667, 0.1667, 0.4945], ["N", 0.8333, 0.5, 0.4945], ["N", 0.0, 0.8333, 0.4945], ["N", 1.0, 0.3333, 0.4945], ["Ga", 0.1667, 0.6667, 0.451], ["Ga", 0.3333, 1.0, 0.451], ["Ga", 0.1667, 0.1667, 0.451], ["Ga", 0.3333, 0.5, 0.451], ["Ga", 0.5, 0.8333, 0.451], ["Ga", 0.5, 0.3333, 0.451], ["Ga", 0.6667, 0.6667, 0.451], ["Ga", 0.8333, 1.0, 0.451], ["Ga", 0.6667, 0.1667, 0.451], ["Ga", 0.8333, 0.5, 0.451], ["Ga", 0.0, 0.8333, 0.451], ["Ga", 1.0, 0.3333, 0.451], ["N", 0.0, 0.5, 0.4367], ["N", 0.1667, 0.8333, 0.4367], ["N", 0.0, 0.0, 0.4367], ["N", 0.1667, 0.3333, 0.4367], ["N", 0.3333, 0.6667, 0.4367], ["N", 0.3333, 0.1667, 0.4367], ["N", 0.5, 0.5, 0.4367], ["N", 0.6667, 0.8333, 0.4367], ["N", 0.5, 0.0, 0.4367], ["N", 0.6667, 0.3333, 0.4367], ["N", 0.8333, 0.6667, 0.4367], ["N", 0.8333, 0.1667, 0.4367], ["Ga", 0.0, 0.5, 0.3932], ["Ga", 0.1667, 0.8333, 0.3932], ["Ga", 0.0, 0.0, 0.3932], ["Ga", 0.1667, 0.3333, 0.3932], ["Ga", 0.3333, 0.6667, 0.3932], ["Ga", 0.3333, 0.1667, 0.3932], ["Ga", 0.5, 0.5, 0.3932], ["Ga", 0.6667, 0.8333, 0.3932], ["Ga", 0.5, 0.0, 0.3932], ["Ga", 0.6667, 0.3333, 0.3932], ["Ga", 0.8333, 0.6667, 0.3932], ["Ga", 0.8333, 0.1667, 0.3932], ["N", 0.1667, 0.6667, 0.3789], ["N", 0.3333, 1.0, 0.3789], ["N", 0.1667, 0.1667, 0.3789], ["N", 0.3333, 0.5, 0.3789], ["N", 0.5, 0.8333, 0.3789], ["N", 0.5, 0.3333, 0.3789], ["N", 0.6667, 0.6667, 0.3789], ["N", 0.8333, 1.0, 0.3789], ["N", 0.6667, 0.1667, 0.3789], ["N", 0.8333, 0.5, 0.3789], ["N", 0.0, 0.8333, 0.3789], ["N", 1.0, 0.3333, 0.3789], ["H", 0.3333, 1.0, 0.3562], ["H", 0.1667, 0.1667, 0.3562], ["H", 0.3333, 0.5, 0.3562], ["H", 0.5, 0.8333, 0.3562], ["H", 0.6667, 0.6667, 0.3562], ["H", 0.6667, 0.1667, 0.3562], ["H", 0.8333, 0.5, 0.3562], ["H", 0.0, 0.8333, 0.3562], ["H", 1.0, 0.3333, 0.3562], ["Ga", 0.0013, 0.498, 0.0001], ["Ga", 0.1627, 0.8267, 0.0008], ["Ga", 0.9987, 0.9978, 0.0012], ["Ga", 0.1675, 0.333, 0.0], ["Ga", 0.3332, 0.6623, 0.9996], ["Ga", 0.3343, 0.1665, 0.0014], ["Ga", 0.4999, 0.4982, 0.9997], ["Ga", 0.6683, 0.8318, 0.0002], ["Ga", 0.5068, 0.9982, 0.0019], ["Ga", 0.6676, 0.3323, 0.9999], ["Ga", 0.8347, 0.6667, 0.0], ["Ga", 0.8319, 0.1632, 0.9994], ["N", 0.1678, 0.6632, 0.0144], ["N", 0.3348, 0.9965, 0.0134], ["N", 0.1659, 0.165, 0.0142], ["N", 0.3347, 0.498, 0.0148], ["N", 0.5003, 0.8283, 0.0144], ["N", 0.5015, 0.333, 0.0145], ["N", 0.6673, 0.6648, 0.0139], ["N", 0.832, 0.9988, 0.0147], ["N", 0.6685, 0.1673, 0.0149], ["N", 0.836, 0.5009, 0.014], ["N", 0.9999, 0.8315, 0.0149], ["N", 0.9989, 0.3299, 0.0137], ["Ga", 0.167, 0.6659, 0.0577], ["Ga", 0.3335, 0.9994, 0.0576], ["Ga", 0.1664, 0.1668, 0.0578], ["Ga", 0.3338, 0.4999, 0.0577], ["Ga", 0.4998, 0.832, 0.0578], ["Ga", 0.5007, 0.3339, 0.0578], ["Ga", 0.6666, 0.6663, 0.0575], ["Ga", 0.8328, 0.0001, 0.0579], ["Ga", 0.6674, 0.1674, 0.058], ["Ga", 0.8339, 0.5004, 0.0575], ["Ga", 0.9997, 0.8328, 0.0581], ["Ga", 0.9997, 0.3327, 0.0574], ["N", 0.0, 0.5, 0.072], ["N", 0.1667, 0.8333, 0.072], ["N", 0.0, 0.0, 0.072], ["N", 0.1667, 0.3333, 0.072], ["N", 0.3333, 0.6667, 0.072], ["N", 0.3333, 0.1667, 0.072], ["N", 0.5, 0.5, 0.072], ["N", 0.6667, 0.8333, 0.072], ["N", 0.5, 0.0, 0.072], ["N", 0.6667, 0.3333, 0.072], ["N", 0.8333, 0.6667, 0.072], ["N", 0.8333, 0.1667, 0.072], ["Ga", 0.0, 0.5, 0.1156], ["Ga", 0.1667, 0.8333, 0.1156], ["Ga", 0.0, 0.0, 0.1156], ["Ga", 0.1667, 0.3333, 0.1156], ["Ga", 0.3333, 0.6667, 0.1156], ["Ga", 0.3333, 0.1667, 0.1156], ["Ga", 0.5, 0.5, 0.1156], ["Ga", 0.6667, 0.8333, 0.1156], ["Ga", 0.5, 0.0, 0.1156], ["Ga", 0.6667, 0.3333, 0.1156], ["Ga", 0.8333, 0.6667, 0.1156], ["Ga", 0.8333, 0.1667, 0.1156], ["N", 0.1667, 0.6667, 0.1298], ["N", 0.3333, 1.0, 0.1298], ["N", 0.1667, 0.1667, 0.1298], ["N", 0.3333, 0.5, 0.1298], ["N", 0.5, 0.8333, 0.1298], ["N", 0.5, 0.3333, 0.1298], ["N", 0.6667, 0.6667, 0.1298], ["N", 0.8333, 1.0, 0.1298], ["N", 0.6667, 0.1667, 0.1298], ["N", 0.8333, 0.5, 0.1298], ["N", 0.0, 0.8333, 0.1298], ["N", 1.0, 0.3333, 0.1298], ["Ga", 0.1667, 0.6667, 0.1734], ["Ga", 0.3333, 1.0, 0.1734], ["Ga", 0.1667, 0.1667, 0.1734], ["Ga", 0.3333, 0.5, 0.1734], ["Ga", 0.5, 0.8333, 0.1734], ["Ga", 0.5, 0.3333, 0.1734], ["Ga", 0.6667, 0.6667, 0.1734], ["Ga", 0.8333, 1.0, 0.1734], ["Ga", 0.6667, 0.1667, 0.1734], ["Ga", 0.8333, 0.5, 0.1734], ["Ga", 0.0, 0.8333, 0.1734], ["Ga", 1.0, 0.3333, 0.1734], ["N", 0.0, 0.5, 0.1876], ["N", 0.1667, 0.8333, 0.1876], ["N", 0.0, 0.0, 0.1876], ["N", 0.1667, 0.3333, 0.1876], ["N", 0.3333, 0.6667, 0.1876], ["N", 0.3333, 0.1667, 0.1876], ["N", 0.5, 0.5, 0.1876], ["N", 0.6667, 0.8333, 0.1876], ["N", 0.5, 0.0, 0.1876], ["N", 0.6667, 0.3333, 0.1876], ["N", 0.8333, 0.6667, 0.1876], ["N", 0.8333, 0.1667, 0.1876], ["Ga", 0.0, 0.5, 0.2312], ["Ga", 0.1667, 0.8333, 0.2312], ["Ga", 0.0, 0.0, 0.2312], ["Ga", 0.1667, 0.3333, 0.2312], ["Ga", 0.3333, 0.6667, 0.2312], ["Ga", 0.3333, 0.1667, 0.2312], ["Ga", 0.5, 0.5, 0.2312], ["Ga", 0.6667, 0.8333, 0.2312], ["Ga", 0.5, 0.0, 0.2312], ["Ga", 0.6667, 0.3333, 0.2312], ["Ga", 0.8333, 0.6667, 0.2312], ["Ga", 0.8333, 0.1667, 0.2312], ["N", 0.1667, 0.6667, 0.2454], ["N", 0.3333, 1.0, 0.2454], ["N", 0.1667, 0.1667, 0.2454], ["N", 0.3333, 0.5, 0.2454], ["N", 0.5, 0.8333, 0.2454], ["N", 0.5, 0.3333, 0.2454], ["N", 0.6667, 0.6667, 0.2454], ["N", 0.8333, 1.0, 0.2454], ["N", 0.6667, 0.1667, 0.2454], ["N", 0.8333, 0.5, 0.2454], ["N", 0.0, 0.8333, 0.2454], ["N", 1.0, 0.3333, 0.2454], ["H", 0.3333, 1.0, 0.2681], ["H", 0.1667, 0.1667, 0.2681], ["H", 0.3333, 0.5, 0.2681], ["H", 0.5, 0.8333, 0.2681], ["H", 0.6667, 0.6667, 0.2681], ["H", 0.6667, 0.1667, 0.2681], ["H", 0.8333, 0.5, 0.2681], ["H", 0.0, 0.8333, 0.2681], ["H", 1.0, 0.3333, 0.2681], ["O", 0.1588, 0.8307, 0.6637], ["Sc", 0.6469, 0.4842, 0.6855], ["O", 0.1605, 0.8219, 0.9597], ["O", 0.6173, 0.0203, 0.7194], ["O", 0.875, 0.1263, 0.7642], ["O", 0.1615, 0.3449, 0.853], ["O", 0.9165, 0.3122, 0.8105], ["O", 0.8421, 0.2, 0.6685], ["O", 0.3377, 0.7894, 0.7197], ["O", 0.4815, 0.6675, 0.7121], ["O", 0.5779, 0.8278, 0.7719], ["O", 0.1943, 0.1997, 0.9031], ["O", 0.4768, 0.4493, 0.8402], ["Sc", 0.0188, 0.2085, 0.8808], ["O", 0.1589, 0.6392, 0.9115], ["Sc", 0.3376, 0.9875, 0.9462], ["O", 0.0308, 0.0, 0.7783], ["O", 0.4959, 0.5009, 0.6637], ["Sc", 0.135, 0.4389, 0.8149], ["O", 0.57, 0.3008, 0.717], ["O", 0.3292, 0.6395, 0.9586], ["Ta", 0.1725, 0.4986, 0.9306], ["O", 0.5219, 0.8427, 0.9125], ["O", 0.3351, 0.1615, 0.9602], ["Sc", 0.608, 0.6708, 0.7434], ["Sc", 0.6339, 0.5828, 0.8649], ["Sc", 0.5069, 0.8407, 0.6898], ["O", 0.6138, 0.7421, 0.8531], ["O", 0.8079, 0.6528, 0.6629], ["O", 0.5067, 0.3678, 0.9012], ["O", 0.2576, 0.9918, 0.8025], ["Sc", 0.5116, 0.7766, 0.8172], ["Sc", 0.0844, 0.1837, 0.759], ["O", 0.3889, 0.0617, 0.7474], ["Sc", 0.4038, 0.434, 0.7967], ["O", 0.0115, 0.343, 0.9127], ["O", 0.4257, 0.2611, 0.7847], ["Ta", 0.2164, 0.7973, 0.823], ["O", 0.8549, 0.3087, 0.7202], ["Sc", 0.1732, 0.6962, 0.6849], ["O", 0.7182, 0.9653, 0.8179], ["Sc", 0.4582, 0.1411, 0.8122], ["O", 0.7274, 0.6924, 0.7807], ["Sc", 0.8031, 0.9173, 0.7819], ["O", 0.798, 0.8903, 0.7304], ["O", 0.0312, 0.2123, 0.7144], ["Ta", 0.8497, 0.8433, 0.933], ["Sc", 0.8321, 0.3312, 0.9328], ["O", 0.9917, 0.8381, 0.9105], ["Sc", 0.8203, 0.8086, 0.6886], ["O", 0.5127, 0.9887, 0.9604], ["Sc", 0.7989, 0.9283, 0.8543], ["O", 0.039, 0.7636, 0.797], ["O", 0.8035, 0.1501, 0.9586], ["Sc", 0.8201, 0.0734, 0.7222], ["O", 0.1837, 0.3483, 0.9593], ["O", 0.5983, 0.198, 0.8464], ["O", 0.8318, 0.1255, 0.8634], ["O", 0.7803, 0.5804, 0.8408], ["Sc", 0.5014, 0.9632, 0.7578], ["O", 0.0117, 0.4972, 0.9585], ["O", 0.1419, 0.8662, 0.8524], ["O", 0.1544, 0.3378, 0.6663], ["Sc", 0.505, 0.188, 0.8835], ["Sc", 0.3225, 0.313, 0.9363], ["O", 0.0794, 0.4898, 0.7696], ["Sc", 0.1846, 0.9424, 0.7597], ["O", 0.0828, 0.7241, 0.7334], ["O", 0.6851, 0.3488, 0.9595], ["O", 0.3342, 0.3404, 0.7121], ["O", 0.3593, 0.5854, 0.8059], ["Sc", 0.499, 0.6683, 0.9317], ["O", 0.5015, 0.494, 0.958], ["Ta", 0.0008, 0.3516, 0.6914], ["O", 0.0168, 0.5021, 0.6653], ["Sc", 0.0131, 0.6699, 0.9296], ["O", 0.8104, 0.9711, 0.9111], ["O", 0.9903, 0.9918, 0.6692], ["O", 0.8333, 0.675, 0.958], ["O", 0.5233, 0.013, 0.6654], ["Ta", 0.6594, 0.0032, 0.9304], ["Sc", 0.7422, 0.1572, 0.8275], ["Ta", 0.8412, 0.643, 0.8025], ["O", 0.4847, 0.4652, 0.7553], ["O", 0.2873, 0.7964, 0.7776], ["Sc", 0.0729, 0.9702, 0.8216], ["O", 0.6746, 0.8425, 0.6674], ["Sc", 0.6676, 0.491, 0.9333], ["O", 0.811, 0.4831, 0.7825], ["Ta", 0.1931, 0.658, 0.7476], ["O", 0.8702, 0.8464, 0.8216], ["O", 0.1961, 0.3146, 0.79], ["Ta", 0.4153, 0.2653, 0.7407], ["Sc", 0.172, 0.1589, 0.6891], ["O", 0.6681, 0.8302, 0.9584], ["O", 0.1585, 0.5148, 0.7128], ["O", 0.6778, 0.3404, 0.663], ["Sc", 0.6401, 0.1861, 0.6904], ["O", 0.4086, 0.8779, 0.831], ["O", 0.3422, 0.024, 0.9049], ["Sc", 0.1686, 0.0094, 0.8846], ["O", 0.6602, 0.1541, 0.9105], ["O", 0.3358, 0.6791, 0.6646], ["Sc", 0.3484, 0.506, 0.6894], ["O", 0.3277, 0.4936, 0.9108], ["O", 0.334, 0.1598, 0.8565], ["Sc", 0.8692, 0.3451, 0.7702], ["O", 0.9656, 0.9692, 0.9613], ["O", 0.721, 0.6324, 0.7152], ["O", 0.6072, 0.1209, 0.7886], ["O", 0.1371, 0.6121, 0.8312], ["O", 0.6788, 0.6702, 0.9116], ["O", 0.0223, 0.0366, 0.8605], ["Sc", 0.3262, 0.3333, 0.8683], ["O", 0.8362, 0.4993, 0.9137], ["O", 0.2038, 0.1125, 0.7349], ["O", 0.3156, 0.1659, 0.6649]]}, "definitions": "The barrier for holes is the channel's valence edge less the insulator's, and that for electrons is the insulator's conduction edge less the channel's. By our own rule, the glass's valence edge passes over one filled level for every 20 anions, which in oxides usually puts it 0.2 to 0.7 eV under the highest, and with nitrogen can put it further. Its conduction edge passes over up to as many empty levels that are spread over fewer than ten atoms.", "run_times": ["r²SCAN and HSE06 on the channel's crystal (4 atoms): 11 s on 16 vCPUs (Intel Xeon).", "melt, quench and vibrations of the glass with PET-MAD, 6 runs (108 atoms): 968 to 3,310 s each on 4 vCPUs (AMD EPYC, Intel Xeon).", "r²SCAN relaxation of the glass in the DFT code, 6 runs (108 atoms): 245 to 1,300 s each on 16 vCPUs (AMD EPYC, Intel Xeon).", "levels of the glass in the DFT code, once with HSE06 and twice with dielectric-dependent PBE0, 6 runs (108 atoms): 256 to 630 s each on 16 vCPUs (AMD EPYC, Intel Xeon).", "melt and quench of the insulator on the channel with PET-MAD, 10 runs (285 atoms): 604 to 3,430 s each on 16 vCPUs (AMD EPYC, Intel Xeon).", "r²SCAN relaxation of the stack in the DFT code, 10 runs (375 atoms): 436 to 1,107 s each on 16 vCPUs (AMD EPYC, Intel Xeon)."]}